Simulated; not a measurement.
{"formula": "Ca6ZnIn", "space_group": "I4/mmm", "property": "optical response and colour of a metal", "method": {"name": "r²SCAN", "program": "dft", "known_error": "In our tests on 21 metals, its reflectance near 633 nm missed the measured one by 4 percentage points in the median, but by 19 to 28 in copper, TiN and AuAl₂, and in an earlier test by 38 in VN."}, "notes": ["The spectrum is that of independent particles, without local fields or spin–orbit coupling. The free electrons' damping isn't calculated, but taken as 0.1 eV. The transitions between bands are smeared by 0.1 eV, and their lifetimes, which would smooth peaks and dips, are left out.", "A reflectance is a flat surface's at normal incidence, and the colour is that of its mirror reflection in daylight. They and ε are means over polarisations. The film is free-standing and has that mean ε, and the sunlight is AM1.5G. The sphere is far smaller than the wavelength, and a value for a range is a mean over photon energy. The dip is the lowest clear local minimum from 390 to 750 nm, and its place is only rough.", "The lowest plasmon is taken as the first energy at which ε₁ rises through zero with an ε₂ under 2, or under 5 if that zero is sharp. The strongest peak of energy loss can lie far higher. Over 8 eV ε₁ often grazes zero, so the plasmon can be many eV wide, and another zero could have counted. Its energy hasn't been tested against measurement."], "structure": {"cell": {"a": 5.418, "c": 18.905}, "sites": [["Ca", "4e", 0, 0, 0.2509], ["Ca", "8g", 0, 0.5, 0.0952], ["Zn", "2a", 0, 0, 0], ["In", "2b", 0, 0, 0.5]], "relaxed_in": "r²SCAN", "starting_structure": "a calculated one from the Alexandria database"}, "values": {"unscreened_plasma_energy_of_free_electrons_eV": 3.37, "least_unscreened_plasma_energy_over_polarisations_eV": 2.89, "polarisation_of_plasmon_and_onset": "along c", "lowest_plasmon_eV": 9.57, "interband_onset_eV": null, "reflectance_percent": {"450 nm": 43, "550 nm": 67, "633 nm": 77, "650 nm": 78}, "permittivity_at_633_nm": {"ε1": -9.4, "ε2": 4.7}, "dip_in_reflectance": {"wavelength_nm": 420, "reflectance_percent": 40}, "interband_ε2": {"0.5 eV": 93, "0.75 eV": 42, "1 eV": 29, "1.25 eV": 21, "1.5 eV": 9.6, "2 eV": 4.3, "3 eV": 4.4, "5 eV": 3.4}, "plasmonic_quality_−ε1/ε2_at_633_nm": 2.0, "colour_CIELAB": {"L*": 86, "a*": 0, "b*": 22, "C*": 22}, "sunlight_absorbed_by_an_opaque_piece_percent": 28, "daylight_through_a_10_nm_film_percent": 61, "width_of_hyperbolic_range_eV": 0.0, "absorption_of_a_small_sphere_in_water_um2_per_um3": {"400 to 700 nm": 53, "700 to 1350 nm": 4.6}, "mean_interband_ε2_from_800_to_2500_nm": 33}, "ground_state": {"method": "r²SCAN", "program": "dft", "energy_above_hull_meV_per_atom": 44, "magnetic_order": "none"}, "notes_on_the_results": {"notes": ["The free electrons' plasma energy is 3.37 eV (2.9 across c and 4.2 along c). The plasmon is given for light polarised along c, where the crystal conducts best. That polarisation's ε₁ first rises through zero at 4.11 eV, but with an ε₂ of 2.5 that is too damped to count as a plasmon. With such a loss a zero counts only if its width is under a fifth of its energy, and this one's width is 2.16 eV. The lowest zero that is sharp, or has little loss, is the plasmon at 9.57 eV.", "Up to 8 eV, the mean ε₂ of the transitions between bands has local peaks of 4.4 at 3.1 eV and 3.5 at 4.9 eV. For light polarised along c, the ε₂ of the transitions between bands is already over 1 at 0.3 eV, the lowest energy that is looked at, so no onset is given. A clear window, in which it stays under 1 just above the plasmon, is looked for only where the plasmon lies under 5 eV.", "At 633 nm, depending on the polarisation, it reflects 78% across c and 74% along c, a contrast of 4 points.", "Between 0.5 and 5 eV, a small sphere of it in water absorbs with its most prominent peak at 3.52 eV, where its cross-section for each volume is 94 μm² per μm³ and ε is −1.8 + 3.0i for the polarisation that absorbs most. The sphere's plasmon needs ε₁ near −3.5 and a small ε₂.", "From 4.11 eV to 4.92 eV, ε₁ is negative for one polarisation and positive for another. But to count as hyperbolic it has to be larger in size than ε₂ in both, and no such range is 0.05 eV wide. Within that stretch it comes nearest at 4.51 eV, where ε is −0.66 + 2.8i across c and 0.69 + 2.8i along c."]}, "run_times": {"this_property": ["r²SCAN single point with independent-particle optics (8 atoms, 243 k-points, 148 bands, k·p interpolation between the k-points): 76 s on 4 vCPUs (AMD EPYC)."]}}